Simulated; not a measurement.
{"formula": "PuRhBi", "space_group": "Pnma", "property": "orbital make-up of the electronic states", "method": {"name": "r²SCAN, with Löwdin's projections of the states", "program": "our DFT code", "known_error": "In our tests on 61 crystals, our DFT code and VASP agreed within 0.05 eV on a centre and 1 point on a share nine times in ten, but another choice of orbitals often changes a share by 10 to 60% of itself, and typically moves a centre by 0.1 eV, or by 0.3 for an early metal's d and 0.7 for a metal's p."}, "notes": ["Our DFT code projects the states on free atoms' orbitals, made orthogonal by Löwdin's method, and our own script averages over energy, so counts and shares are approximate.", "A shell's centre is the mean energy of the middle 80% of its filled states, over all its element's atoms, and its marks are the means around their 10% and 90% points. Its count includes its share of the bonds, so a formally empty shell has one too.", "Energies are from the Fermi level, and states are counted down to −12 eV, or −17 for Pu 6d, Bi 6s and Bi 6p. A shell may have gaps between its marks, so its centre is a mean and needn't be a level. Weight in a distant band can pull a mark far out, and the centre too.", "In reality the 5f states of Pu are much changed by spin–orbit coupling and by correlation, which are left out, so their figures are only a rough guide.", "Densities of states are of both spins, and are converged to about 5%, except beside narrow peaks and in dips. Those at the Fermi level are averaged over about 0.1 eV, so beside a steep edge they take in its tail.", "The rest of the states lies in shells that aren't named, such as most elements' outer s, or in no orbital, as between the atoms. Most metals' empty p shells aren't projected on, so their neighbours' counts and shares take in part of that weight.", "The d shell of Pu is wide enough to take in part of the neighbours' states, so its weight in the filled states and at the Fermi level can be too high.", "These states are calculated without spin–orbit coupling, which would split Bi 6p.", "The remaining notes are on the crystal's structure and ground state.", "A partly filled 5f shell has several states in r²SCAN, and a calculation can end in one that is up to 0.1 eV per atom above the lowest, with another gap and another ranking of the magnetic orders. In our tests, r²SCAN's volumes for metals with moments on plutonium ran from 6% too small to 10% too large.", "The ground state's moments on plutonium are the spins alone, without the orbital moments that spin–orbit coupling brings. The real moments on plutonium, and their order, may be quite different, and in many such metals they vanish.", "DFT can miss strong correlation in the 5f bands of plutonium, so the real states at the Fermi level may be quite different.", "r²SCAN can give a metal moments that are too large, or that the real one lacks, and can choose the wrong order."], "caution": "The crystal's structure or ground state is in some doubt; see the notes after the results.", "values": {"filled_shells": {"Pu 6d": {"electrons_per_atom": 2.3, "centre_eV": null, "lower_mark_eV": null, "upper_mark_eV": -0.6}, "Pu 5f": {"electrons_per_atom": 5.4, "centre_eV": -1.1, "lower_mark_eV": -2.1, "upper_mark_eV": -0.3}, "Rh 4d": {"electrons_per_atom": 8.4, "centre_eV": -2.29, "lower_mark_eV": -3.9, "upper_mark_eV": -0.9}, "Bi 6s": {"electrons_per_atom": 1.5, "centre_eV": -11.4, "lower_mark_eV": -11.9, "upper_mark_eV": -8.2}, "Bi 6p": {"electrons_per_atom": 3.1, "centre_eV": -3.23, "lower_mark_eV": -4.9, "upper_mark_eV": -0.7}}, "states_at_the_fermi_level_per_eV_per_atom": 0.65, "mean_states_per_eV_per_atom_in_ranges_from_the_fermi_level": {"−1.5 to 0 eV": 1.61, "−0.3 to 0 eV": 0.94, "0 to 0.3 eV": 0.83, "0 to 1.5 eV": 0.79}, "shares_at_the_fermi_level_percent": {"Pu 5f": 44, "Rh 4d": 21, "Bi 6p": 16, "Pu 6d": 14, "Bi 6s": 1, "the rest": 4}, "states_at_the_fermi_level_per_eV_per_atom_of_its_element": {"Pu 6d": 0.27, "Pu 5f": 0.86, "Rh 4d": 0.41, "Bi 6s": 0.027, "Bi 6p": 0.3}}, "structure": {"cell": {"a": 7.371, "b": 4.838, "c": 7.814}, "sites": [["Pu", "4c", 0.0159, 0.25, 0.1929], ["Rh", "4c", 0.2817, 0.25, 0.9325], ["Bi", "4c", 0.1785, 0.25, 0.5938]], "relaxed_in": "r²SCAN", "starting_structure": "a calculated one, made by putting other elements into a structure from the Materials Project or the Crystallography Open Database and relaxing it with the learned potential PET-OMat"}, "ground_state": {"method": "r²SCAN", "program": "our DFT code", "energy_above_hull_meV_per_atom": 0, "magnetic_order": "antiferromagnetic"}, "notes_on_the_results": {"notes": ["Part of Pu 6d lies far down, among the s bands, which pull its lower mark down to −9.0 eV, and can pull its centre too, which comes out at −2.86 eV, so neither is given as a value.", "Within 1.5 eV of the Fermi level the density of states, per eV and atom and averaged over about 0.1 eV, is highest (2.24) at −1.20 eV. It stays above half of that from −2.58 to −0.23 eV, which reaches beyond those 1.5 eV. Within 1.5 eV of the Fermi level it is lowest (0.24) at +1.10 eV.", "The remaining notes are on the crystal's structure and ground state.", "In its magnetic order, a distortion strains the crystal by up to 0.2% and shifts atoms by up to 0.01 Å, which is averaged out in the structure that is given."]}, "run_times": {"this_property": ["Our DFT code, r²SCAN single point with density of states (24 atoms, 128 k-points, 504-point k-mesh for the density of states, spin-polarised): 4.5 min on 16 vCPUs (AMD EPYC)."]}}